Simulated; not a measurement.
{"formula": "Mg3Sb2", "space_group": "C2/m", "property": "Bader charges", "method": {"name": "r²SCAN+rVV10, with Bader's analysis of the density", "program": "our DFT code", "known_error": "In our tests on over 100 crystals, our DFT code's and VASP's mean charges of an element differed by 0.01 e in the median, and by about 0.3 e at most, in perchlorates, where our DFT code's match a calculation with all the electrons."}, "notes": ["Sites are numbered by element in the order of the structure's list, and are given only where an element's atoms differ by 0.05 e or more.", "A Bader charge is not an oxidation state: in a salt it's usually smaller, and in an alloy it also counts how the atoms share the space.", "Our own script averages the atoms' charges, and gives any maximum of the density on a bond between two like atoms of a non-metal or metalloid to those atoms.", "The values leave out spin–orbit coupling.", "The remaining notes are on the crystal's structure and ground state.", "Without spin–orbit coupling, a narrow gap in r²SCAN+rVV10 of a compound of Sb, Te, Hg or Tl can be too wide as well as too narrow.", "With spin–orbit coupling a gap in r²SCAN+rVV10 is usually too narrow, so it needn't be nearer the real one than the gap without."], "caution": "The crystal's structure or ground state is in some doubt; see the notes after the results.", "structure": {"cell": {"a": 17.412, "b": 4.432, "c": 10.698, "beta": 101.38}, "sites": [["Mg", "2a", 0, 0, 0], ["Mg", "4i", 0.0298, 0, 0.6622], ["Mg", "4i", 0.2894, 0, 0.3869], ["Mg", "4i", 0.3203, 0, 0.0219], ["Mg", "4i", 0.3742, 0, 0.7173], ["Sb", "4i", 0.132, 0, 0.4841], ["Sb", "4i", 0.1899, 0, 0.1462], ["Sb", "4i", 0.4657, 0, 0.1761]], "relaxed_in": "r²SCAN+rVV10", "starting_structure": "a calculated one from the Alexandria database"}, "values": {"mean_charges_e": {"Mg": 1.57, "Sb": -2.35}, "charges_of_unlike_sites_e": {"Sb1": -2.38, "Sb2": -2.37, "Sb3": -2.31}, "mean_basin_volumes_Å3": {"Mg": 7.8, "Sb": 55.7}}, "ground_state": {"method": "r²SCAN+rVV10", "program": "our DFT code", "energy_above_hull_meV_per_atom": 33, "magnetic_order": "none"}, "notes_on_the_results": {"notes": ["The remaining notes are on the crystal's structure and ground state.", "The crystal lies 33 meV per atom above another structure of this formula, one from the Materials Project in space group Ia-3.", "Another structure of this formula, a measured one (COD 1539534) in space group P-3m1, lies 26 meV per atom below the crystal."]}, "run_times": {"this_property": ["Our DFT code, r²SCAN+rVV10 single point with Bader charges (15 atoms, 108 k-points): 16 s on 16 vCPUs (AMD EPYC)."]}}